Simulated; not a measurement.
{"formula": "Ta3GeC2", "space_group": "P6_3/mmc", "property": "optical response and colour of a metal", "method": {"name": "r²SCAN", "program": "dft", "known_error": "In our tests on 21 metals, its reflectance near 633 nm missed the measured one by 4 percentage points in the median, but by 19 to 28 in copper, TiN and AuAl₂, and in an earlier test by 38 in VN."}, "notes": ["The spectrum is that of independent particles, without local fields or spin–orbit coupling. The free electrons' damping isn't calculated, but taken as 0.1 eV. The transitions between bands are smeared by 0.1 eV, and their lifetimes, which would smooth peaks and dips, are left out.", "A reflectance is a flat surface's at normal incidence, and the colour is that of its mirror reflection in daylight. They and ε are means over polarisations. The film is free-standing and has that mean ε, and the sunlight is AM1.5G. The sphere is far smaller than the wavelength, and a value for a range is a mean over photon energy.", "The lowest plasmon is taken as the first energy at which ε₁ rises through zero with an ε₂ under 2, or under 5 if that zero is sharp. The strongest peak of energy loss can lie far higher. Over 8 eV ε₁ often grazes zero, so the plasmon can be many eV wide, and another zero could have counted. Its energy hasn't been tested against measurement."], "structure": {"cell": {"a": 3.147, "c": 18.294}, "sites": [["Ta", "2a", 0, 0, 0], ["Ta", "4f", "1/3", "2/3", 0.1374], ["Ge", "2b", 0, 0, 0.25], ["C", "4f", "1/3", "2/3", 0.5711]], "relaxed_in": "r²SCAN", "starting_structure": "a calculated one, made by putting other elements into a structure from the Materials Project or the Crystallography Open Database and relaxing it with the learned potential PET-OMat"}, "values": {"unscreened_plasma_energy_of_free_electrons_eV": 4.78, "least_unscreened_plasma_energy_over_polarisations_eV": 4.57, "polarisation_of_plasmon_and_onset": "none, as they are those of the mean ε", "lowest_plasmon_eV": 22.46, "interband_onset_eV": null, "reflectance_percent": {"450 nm": 59, "550 nm": 60, "633 nm": 61, "650 nm": 62}, "permittivity_at_633_nm": {"ε1": -5.5, "ε2": 23}, "interband_ε2": {"0.5 eV": 82, "0.75 eV": 96, "1 eV": 65, "1.25 eV": 34, "1.5 eV": 26, "2 eV": 22, "3 eV": 11, "5 eV": 10}, "plasmonic_quality_−ε1/ε2_at_633_nm": 0.24, "colour_CIELAB": {"L*": 82, "a*": -1, "b*": 1, "C*": 1}, "sunlight_absorbed_by_an_opaque_piece_percent": 34, "daylight_through_a_10_nm_film_percent": 19, "width_of_hyperbolic_range_eV": 0.0, "absorption_of_a_small_sphere_in_water_um2_per_um3": {"400 to 700 nm": 16, "700 to 1350 nm": 3.9}, "mean_interband_ε2_from_800_to_2500_nm": 60}, "ground_state": {"method": "r²SCAN", "program": "dft", "energy_above_hull_meV_per_atom": 43, "magnetic_order": "none"}, "notes_on_the_results": {"notes": ["The free electrons' plasma energy is 4.78 eV (4.9 across c and 4.6 along c). The mean ε₁ first rises through zero at 3.45 eV, but with an ε₂ of 10 that is too damped to count as a plasmon. The lowest zero that is sharp, or has little loss, is the plasmon at 22.46 eV.", "The mean ε₂ of the transitions between bands is already over 1 at 0.3 eV, the lowest energy that is looked at, so no onset is given. A clear window, in which it stays under 1 just above the plasmon, is looked for only where the plasmon lies under 5 eV.", "At 633 nm, depending on the polarisation, it reflects 60% across c and 63% along c, a contrast of 3 points.", "The absorption of a small sphere of it in water has no strong, clear peak between 0.5 and 5 eV, but rises to 45 μm² per μm³ by 5 eV. The sphere's plasmon needs ε₁ near −3.5 and a small ε₂.", "From 3.89 eV to 5.56 eV, ε₁ is negative for one polarisation and positive for another, and that is the widest of several such stretches. But to count as hyperbolic it has to be larger in size than ε₂ in both, and no such range is 0.05 eV wide. Within that stretch it comes nearest at 4.16 eV, where ε is −1.1 + 11i across c and 3.3 + 11i along c."]}, "run_times": {"this_property": ["r²SCAN single point with independent-particle optics (12 atoms, 588 k-points, 143 bands, k·p interpolation between the k-points): 99 s on 4 vCPUs (AMD EPYC)."]}}